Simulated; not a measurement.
{"formula": "Mn2(PO4)Cl", "space_group": "Pna2_1", "property": "electronic permittivity and Born charges", "method": {"name": "HSE06 perturbation theory, with the ions held, on the structure from r²SCAN+U (U = 1.7 eV on Mn), in its magnetic order", "program": "dft", "known_error": "In our tests of HSE06 on 15 magnetic insulators, beside four in which it gave no value or didn't finish, the electronic permittivity was typically 6% from the measured one, and no crystal's mean error was much over 10%, except in two compounds of Eu, whose values were 20 and 51% too high."}, "notes": ["The indices and the reflectance, at normal incidence, hold well below the gap and above the vibrations, and the polarisability is by Clausius and Mossotti's relation. A single permittivity is a mean over directions, and the single index and the reflectance follow from the mean electronic permittivity. The principal indices are listed lowest first, and the birefringence is their spread.", "Tensors have x along a and y in the plane of a and b, and a Born tensor is that of the atom at its site's listed position, with a row for each direction of the field. An element's sites are numbered in the structure's order.", "The structure's stability wasn't tested in HSE06.", "The remaining notes are on the crystal's structure and ground state.", "In our tests on oxides of divalent Mn or Ni, the gap in r²SCAN with a U was mostly too narrow, by up to 1.8 eV.", "r²SCAN+U can choose the wrong magnetic order, or give one to a crystal that really has none."], "structure": {"cell": {"a": 11.416, "b": 8.097, "c": 4.916}, "sites": [["Mn", "4a", 0.1201, 0.1043, 0], ["Mn", "4a", 0.1241, 0.6539, 0.0039], ["P", "4a", 0.1637, 0.878, 0.4544], ["O", "4a", 0.0444, 0.8756, 0.3015], ["O", "4a", 0.1494, 0.8782, 0.7645], ["O", "4a", 0.2258, 0.0358, 0.355], ["O", "4a", 0.2287, 0.7227, 0.3544], ["Cl", "4a", 0.066, 0.3788, 0.2637]], "relaxed_in": "r²SCAN+U (U = 1.7 eV on Mn)", "starting_structure": "a measured one from the Crystallography Open Database"}, "values": {"electronic_permittivity": 3.0, "refractive_index": 1.73, "principal_refractive_indices": [1.718, 1.728, 1.746], "birefringence": 0.027, "reflectance_below_the_gap": 0.072, "electronic_polarisability_Å3_per_formula_unit": 10.8, "electronic_permittivity_tensor": [[2.99, 0, 0], [0, 3.05, 0], [0, 0, 2.95]], "born_charges_e": [{"site": "Mn1", "mean": 2.46, "tensor": [[2.57, -0.05, 0.1], [0, 2.54, 0.06], [0.08, 0.18, 2.28]]}, {"site": "Mn2", "mean": 2.41, "tensor": [[2.38, 0.07, 0.09], [-0.02, 2.46, -0.03], [0.24, -0.13, 2.4]]}, {"site": "P", "mean": 3.48, "tensor": [[3.32, 0.08, -0.08], [0.05, 3.51, -0.05], [0.02, 0, 3.59]]}, {"site": "O1", "mean": -1.82, "tensor": [[-2.34, 0.04, -0.11], [0.01, -1.46, 0.03], [-0.12, 0, -1.68]]}, {"site": "O2", "mean": -1.81, "tensor": [[-1.2, -0.05, 0.28], [-0.05, -1.7, 0.03], [0.21, -0.03, -2.54]]}, {"site": "O3", "mean": -1.8, "tensor": [[-1.84, -0.58, -0.2], [-0.56, -2.04, 0.43], [-0.19, 0.34, -1.51]]}, {"site": "O4", "mean": -1.8, "tensor": [[-1.84, 0.53, -0.2], [0.54, -2.0, -0.44], [-0.22, -0.35, -1.55]]}, {"site": "Cl", "mean": -1.12, "tensor": [[-1.05, -0.05, 0.37], [-0.01, -1.32, 0.01], [0.4, 0.06, -1.0]]}]}, "ground_state": {"method": "r²SCAN+U", "program": "dft", "energy_above_hull_meV_per_atom": 0, "magnetic_order": "antiferromagnetic"}, "run_times": {"this_property": ["HSE06 single point (32 atoms, 8 k-points, spin-polarised): 1.9 min on 16 vCPUs (Intel Xeon).", "HSE06 DFPT permittivity and Born charges with their ground state (32 atoms, 8 k-points, further k-points of its own for the field's response, spin-polarised): 16 min on 32 vCPUs (Intel Xeon).", "Together these used 9.2 vCPU-hours."]}}